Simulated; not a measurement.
{"series": "Permittivity and gap: rutile TiO₂ with n times 1 Ca for Ti and 1 O vacancy, in the lowest arrangement found, stress-free", "what_changes": "the share", "about": "These values are gathered from the members' own records, and the series may have further members that aren't given here. A pair of members is compared in the methods that have both. The methods disagree on it if two put it in opposite orders, each by more than any stated margin, and it's otherwise too close to tell if one is within that margin. Signs are counted likewise. A percentage is null where the mean size is within the margin. Agreement between methods doesn't show that they're right.", "quantities": [{"quantity": "1000 over the mean static permittivity", "methods_and_checks": [{"for": ["n = 0"], "about": "DFT in VASP at 0 K, in small ordered cells, from structures that the learned potential PET-MAD proposed. Each functional has its own relaxations. A ferroelectric cell's permittivity is that of one frozen domain. So a dopant or strain that makes it more polar can lower it here, and yet raise it at room temperature, by bringing the Curie point nearer. No such permittivity has a check against measurements. Of the checks against measurements that bear on such cells, r²SCAN+rVV10 passed 1 and missed 2, as the members' records say. Undoped rutile TiO₂ is much too soft here. Its permittivity in r²SCAN+rVV10 is about 270 along a and 440 along c, against a measured 90 and 167 at room temperature, and 115 and 251 at 4 K (Samara and Peercy). So it probably turns polar too readily with strain or dopants. In PBEsol even the stress-free crystal distorts, by its vibration at (½, ½, ¼), which the real one doesn't."}, {"for": ["n = 1 in 16 formula units, Ti₁₅CaO₃₁", "n = 1 in 12 formula units, Ti₁₁CaO₂₃", "n = 1 in 8 formula units, Ti₇CaO₁₅", "n = 2 in 8 formula units, Ti₆Ca₂O₁₄"], "about": "DFT in VASP at 0 K, in small ordered cells, from structures that the learned potential PET-MAD proposed. Each functional has its own relaxations. A ferroelectric cell's permittivity is that of one frozen domain. So a dopant or strain that makes it more polar can lower it here, and yet raise it at room temperature, by bringing the Curie point nearer. No such permittivity has a check against measurements. Of the checks against measurements that bear on such cells, r²SCAN+rVV10 passed 1 and missed 3, as the members' records say. It missed the check of changes with doping and alloying. A doped cell is one arrangement in one shape of cell, either of which can decide the sign of a change. Undoped rutile TiO₂ is much too soft here. Its permittivity in r²SCAN+rVV10 is about 270 along a and 440 along c, against a measured 90 and 167 at room temperature, and 115 and 251 at 4 K (Samara and Peercy). So it probably turns polar too readily with strain or dopants. In PBEsol even the stress-free crystal distorts, by its vibration at (½, ½, ¼), which the real one doesn't."}], "members": [{"member": "n = 0", "note": "Its own record lists a doubt.", "r²SCAN+rVV10": 3.1, "PBEsol": 2.1, "LDA": 4.1}, {"member": "n = 1 in 16 formula units, Ti₁₅CaO₃₁", "note": "By formal charges, its ions' shifts give a polarisation in µC/cm² of 10.1 in r²SCAN+rVV10, 14.1 in PBEsol and 9.8 in the LDA. The rutile cell ends in another form in PBEsol than in r²SCAN+rVV10 and the LDA, so their values are for different structures, in which some distances differ by about 1.2 Å or more, even at one volume. Its own record lists a doubt.", "r²SCAN+rVV10": 5.0, "PBEsol": 6.9, "LDA": 5.2}, {"member": "n = 1 in 12 formula units, Ti₁₁CaO₂₃", "note": "By formal charges, its ions' shifts give a polarisation in µC/cm² of 15.9 in r²SCAN+rVV10, 19.4 in PBEsol and 16.6 in the LDA. Its own record lists a doubt.", "PBEsol": 6.3, "LDA": 6.9}, {"member": "n = 1 in 8 formula units, Ti₇CaO₁₅", "note": "By formal charges, its ions' shifts give a polarisation in µC/cm² of 1.3 in r²SCAN+rVV10, 1.5 in PBEsol and 7.5 in the LDA. The rutile cell ends in another form in the LDA than in r²SCAN+rVV10 and PBEsol, so their values are for different structures, in which some distances differ by about 1.1 Å or more, even at one volume. Its own record lists a doubt.", "r²SCAN+rVV10": 30.9, "PBEsol": 32.7, "LDA": 16.4}, {"member": "n = 2 in 8 formula units, Ti₆Ca₂O₁₄", "note": "As the cell repeats, its added Ca atoms form endless sheets of sites under 4.7 Å apart. By formal charges, its ions' shifts give a polarisation in µC/cm² of 7.9 in r²SCAN+rVV10, 6.5 in PBEsol and 7.5 in the LDA. Its own record lists a doubt.", "r²SCAN+rVV10": 42.7, "PBEsol": 42.6, "LDA": 46.6}]}, {"quantity": "the permittivity between fields of ±1 MV/cm along the most polarisable axis", "methods_and_checks": [{"for": ["n = 0"], "about": "DFT in VASP at 0 K, in small ordered cells, from structures that the learned potential PET-MAD proposed. Each functional has its own relaxations. Of the checks against measurements that bear on such cells, r²SCAN+rVV10 passed none and missed 1, as the members' records say."}, {"for": ["n = 1 in 16 formula units, Ti₁₅CaO₃₁", "n = 1 in 12 formula units, Ti₁₁CaO₂₃", "n = 1 in 8 formula units, Ti₇CaO₁₅", "n = 2 in 8 formula units, Ti₆Ca₂O₁₄"], "about": "DFT in VASP at 0 K, in small ordered cells, from structures that the learned potential PET-MAD proposed. Each functional has its own relaxations. Of the checks against measurements that bear on such cells, r²SCAN+rVV10 passed none and missed 1, as the members' records say. A doped cell is one arrangement in one shape of cell, either of which can decide the sign of a change."}], "members": [{"member": "n = 0", "note": "Its own record lists a doubt.", "r²SCAN+rVV10": 304.0, "PBEsol": 415.0, "LDA": 272.0}, {"member": "n = 1 in 16 formula units, Ti₁₅CaO₃₁", "note": "The rutile cell ends in another form in PBEsol than in r²SCAN+rVV10 and the LDA, so their values are for different structures, in which some distances differ by about 1.2 Å or more, even at one volume. Its own record lists a doubt.", "r²SCAN+rVV10": 225.0, "PBEsol": 177.0, "LDA": 202.0}, {"member": "n = 1 in 12 formula units, Ti₁₁CaO₂₃", "note": "The field switches it in PBEsol. Its own record lists a doubt.", "r²SCAN+rVV10": 190.0, "PBEsol": 235.0, "LDA": 169.0}, {"member": "n = 1 in 8 formula units, Ti₇CaO₁₅", "note": "The rutile cell ends in another form in the LDA than in r²SCAN+rVV10 and PBEsol, so their values are for different structures, in which some distances differ by about 1.1 Å or more, even at one volume. Its own record lists a doubt.", "r²SCAN+rVV10": 33.0, "PBEsol": 30.8, "LDA": 66.8}, {"member": "n = 2 in 8 formula units, Ti₆Ca₂O₁₄", "note": "As the cell repeats, its added Ca atoms form endless sheets of sites under 4.7 Å apart. Its own record lists a doubt.", "r²SCAN+rVV10": 30.5, "PBEsol": 29.9, "LDA": 26.0}], "agreement": {"margin": 8.2, "all methods": {"on_each_member's_sign": {"agree": 5, "disagree": 0}, "on_each_pair's_order": {"agree": 8, "disagree": 1, "too_close_to_tell": 1}}, "PBEsol against r²SCAN+rVV10": {"on_each_member's_sign": {"agree": 5, "disagree": 0}, "on_each_pair's_order": {"agree": 8, "disagree": 1, "too_close_to_tell": 1}, "mean_difference": 21.0, "mean_absolute_difference_as_percent_of_the_mean_size": 26.4, "mean_absolute_difference_in_changes_between_members_as_percent_of_their_mean_size": 49.4}, "LDA against r²SCAN+rVV10": {"on_each_member's_sign": {"agree": 5, "disagree": 0}, "on_each_pair's_order": {"agree": 9, "disagree": 0, "too_close_to_tell": 1}, "mean_difference": -9.34, "mean_absolute_difference_as_percent_of_the_mean_size": 14.6, "mean_absolute_difference_in_changes_between_members_as_percent_of_their_mean_size": 20.3}}}, {"quantity": "the gap, in eV", "methods_and_checks": [{"for": ["n = 0"], "about": "DFT in VASP at 0 K, in small ordered cells, from structures that the learned potential PET-MAD proposed. Each functional has its own relaxations, but for the hybrids and any G₀W₀, which are on the r²SCAN+rVV10 structures. Of the checks against measurements that bear on such cells, HSE06 passed 1 and missed none, as the members' records say."}, {"for": ["n = 1 in 16 formula units, Ti₁₅CaO₃₁", "n = 1 in 12 formula units, Ti₁₁CaO₂₃", "n = 1 in 8 formula units, Ti₇CaO₁₅", "n = 2 in 8 formula units, Ti₆Ca₂O₁₄"], "about": "DFT in VASP at 0 K, in small ordered cells, from structures that the learned potential PET-MAD proposed. Each functional has its own relaxations, but for the hybrids and any G₀W₀, which are on the r²SCAN+rVV10 structures. Of the checks against measurements that bear on such cells, HSE06 passed 1 and missed none, as the members' records say. A doped cell is one arrangement in one shape of cell, either of which can decide the sign of a change."}], "members": [{"member": "n = 0", "note": "Its own record lists a doubt.", "r²SCAN+rVV10": 2.21, "PBEsol": 1.87, "LDA": 1.84, "HSE06": 3.4, "dielectric-dependent hybrid": 3.0, "G₀W₀": 3.56}, {"member": "n = 1 in 16 formula units, Ti₁₅CaO₃₁", "note": "The rutile cell ends in another form in PBEsol than in r²SCAN+rVV10 and the LDA, so their values are for different structures, in which some distances differ by about 1.2 Å or more, even at one volume. Its own record lists a doubt.", "r²SCAN+rVV10": 2.36, "PBEsol": 2.04, "LDA": 1.96, "HSE06": 3.56, "dielectric-dependent hybrid": 3.3}, {"member": "n = 1 in 12 formula units, Ti₁₁CaO₂₃", "note": "Its own record lists a doubt.", "r²SCAN+rVV10": 2.41, "PBEsol": 2.1, "LDA": 2.03, "HSE06": 3.62, "dielectric-dependent hybrid": 3.4}, {"member": "n = 1 in 8 formula units, Ti₇CaO₁₅", "note": "The rutile cell ends in another form in the LDA than in r²SCAN+rVV10 and PBEsol, so their values are for different structures, in which some distances differ by about 1.1 Å or more, even at one volume. Its own record lists a doubt.", "r²SCAN+rVV10": 2.77, "PBEsol": 2.52, "LDA": 1.96, "HSE06": 4.0, "dielectric-dependent hybrid": 4.01}, {"member": "n = 2 in 8 formula units, Ti₆Ca₂O₁₄", "note": "As the cell repeats, its added Ca atoms form endless sheets of sites under 4.7 Å apart. Its own record lists a doubt.", "r²SCAN+rVV10": 2.97, "PBEsol": 2.55, "LDA": 2.54, "HSE06": 4.24, "dielectric-dependent hybrid": 4.49}], "agreement": {"margin": 0.02, "all methods": {"on_each_member's_sign": {"agree": 5, "disagree": 0}, "on_each_pair's_order": {"agree": 8, "disagree": 1, "too_close_to_tell": 1}}, "PBEsol against r²SCAN+rVV10": {"on_each_member's_sign": {"agree": 5, "disagree": 0}, "on_each_pair's_order": {"agree": 10, "disagree": 0}, "mean_difference": -0.328, "mean_absolute_difference_as_percent_of_the_mean_size": 12.9, "mean_absolute_difference_in_changes_between_members_as_percent_of_their_mean_size": 19.2}, "LDA against r²SCAN+rVV10": {"on_each_member's_sign": {"agree": 5, "disagree": 0}, "on_each_pair's_order": {"agree": 8, "disagree": 1, "too_close_to_tell": 1}, "mean_difference": -0.478, "mean_absolute_difference_as_percent_of_the_mean_size": 18.8, "mean_absolute_difference_in_changes_between_members_as_percent_of_their_mean_size": 48.2}, "HSE06 against r²SCAN+rVV10": {"on_each_member's_sign": {"agree": 5, "disagree": 0}, "on_each_pair's_order": {"agree": 10, "disagree": 0}, "mean_difference": 1.22, "mean_absolute_difference_as_percent_of_the_mean_size": 48.0, "mean_absolute_difference_in_changes_between_members_as_percent_of_their_mean_size": 9.8}, "dielectric-dependent hybrid against r²SCAN+rVV10": {"on_each_member's_sign": {"agree": 5, "disagree": 0}, "on_each_pair's_order": {"agree": 10, "disagree": 0}, "mean_difference": 1.1, "mean_absolute_difference_as_percent_of_the_mean_size": 43.1, "mean_absolute_difference_in_changes_between_members_as_percent_of_their_mean_size": 91.2}}}]}